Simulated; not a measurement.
{"formula": "SrVF6", "space_group": "P-1", "property": "Bader charges", "method": {"name": "r²SCAN+U (U = 1 eV on V), with Bader's analysis of the density", "program": "our DFT code", "known_error": "In our tests on over 100 crystals, our DFT code's and VASP's mean charges of an element differed by 0.01 e in the median, and by about 0.3 e at most, in perchlorates, where our DFT code's match a calculation with all the electrons."}, "notes": ["A Bader charge is not an oxidation state: in a salt it's usually smaller, and in an alloy it also counts how the atoms share the space.", "Our own script averages the atoms' charges, and gives any maximum of the density on a bond between two like atoms of a non-metal or metalloid to those atoms.", "The remaining notes are on the crystal's structure and ground state.", "In our tests on five chlorides and bromides, the gap in r²SCAN with a U was up to 1.5 eV too narrow. We have tested no fluoride, whose gap may be several eV too narrow.", "r²SCAN+U can choose the wrong magnetic order, or give one to a crystal that really has none.", "A U can give moments to a compound with one d electron that really has none, as it does the metal SrVO₃, and VO₂, whose ions really pair.", "With a U, an order of the d orbitals can distort a crystal far more than it really does."], "caution": "The crystal's structure or ground state is in some doubt; see the notes after the results.", "structure": {"cell": {"a": 4.626, "b": 4.646, "c": 4.819, "alpha": 98.12, "beta": 98.09, "gamma": 98.47}, "sites": [["Sr", "1a", 0, 0, 0], ["V", "1h", 0.5, 0.5, 0.5], ["F", "2i", 0.1886, 0.2582, 0.5767], ["F", "2i", 0.2504, 0.5717, 0.1878], ["F", "2i", 0.4251, 0.8165, 0.747]], "relaxed_in": "r²SCAN+U (U = 1 eV on V)", "starting_structure": "a calculated one, made by putting other elements into a structure from the Materials Project or the Crystallography Open Database and relaxing it with the learned potential PET-OMat"}, "values": {"mean_charges_e": {"Sr": 1.79, "V": 2.44, "F": -0.7}, "mean_basin_volumes_Å3": {"Sr": 16.5, "V": 6.4, "F": 12.9}}, "ground_state": {"method": "r²SCAN+U", "program": "our DFT code", "energy_above_hull_meV_per_atom": 0, "magnetic_order": "ferromagnetic", "kind_of_order_is_decided_in_this_method": false}, "notes_on_the_results": {"notes": ["The remaining notes are on the crystal's structure and ground state.", "The crystal's relaxation moved far from the starting structure.", "The crystal's relaxation began in space group R-3 with 8 atoms in the primitive cell, and didn't keep that symmetry.", "The magnetic order is undecided, since the lowest states are too close to rank with confidence.", "The gap depends on the order: in r²SCAN+U and on the same k-points, another state, with opposed spins and no net moment, has a gap that is 0.11 eV wider."]}, "run_times": {"this_property": ["Our DFT code, r²SCAN+U single point with Bader charges (8 atoms, 420 k-points, spin-polarised): 31 s on 16 vCPUs (AMD EPYC)."]}}